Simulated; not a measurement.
{"formula": "Ba2CaTeO6", "space_group": "Fm-3m", "property": "refractive index and optical absorption", "method": {"name": "r²SCAN by independent particles, moved to HSE06's gap, without excitons, local fields, phonons or spin–orbit coupling", "program": "dft", "known_error": "In our tests on 54 crystals with direct gaps over 1.2 eV, it missed the refractive index measured below the gap by 3% on average, while Abbe numbers were about a quarter too high, and absorption near the edge was often only half the measured."}, "notes": ["If p, d or f levels of Te form a band edge, spin–orbit coupling mixes them, which can brighten a weak or forbidden transition, though not one that parity forbids.", "The remaining notes are on the crystal's structure and ground state.", "The gap in r²SCAN is typically 20 to 30% too narrow, by our tests."], "values": {"refractive_index_at_long_wavelengths": 1.88, "electronic_permittivity": 3.54, "refractive_index_at_589_nm": 1.91, "abbe_number": 49, "onset_of_direct_absorption_at_1_per_μm_eV": 5.91, "onset_above_band_gap_eV": 0.69, "onset_of_direct_absorption_at_10_per_μm_eV": 6.49, "direct_absorption_at_589_nm_per_μm": 0, "efficiency_of_an_ideal_solar_cell_0.5_μm_thick_by_direct_absorption_percent": 0.0}, "structure": {"cell": {"a": 8.41}, "sites": [["Ba", "8c", 0.25, 0.25, 0.25], ["Ca", "4a", 0, 0, 0], ["Te", "4b", 0.5, 0.5, 0.5], ["O", "24e", 0.2705, 0, 0]], "relaxed_in": "r²SCAN", "starting_structure": "a calculated one from the Materials Project"}, "ground_state": {"method": "r²SCAN", "program": "dft", "energy_above_hull_meV_per_atom": 0, "magnetic_order": "none"}, "notes_on_the_results": {"notes": ["Every transition is moved up by 1.05 eV, which makes the least direct gap 5.22 eV, as in HSE06. That is also its band gap.", "The transition across r²SCAN's least direct gap, at Γ, is forbidden or nearly so: its Kane energy 2|p|²/m is under 0.01 eV. The first transition at that point whose mean Kane energy is 1 eV or more lies 0.69 eV higher.", "Direct absorption that is under 1 per μm, but can still matter in a thick piece, begins at the least direct gap of 5.22 eV.", "Up to 12 eV, the mean ε₂, smoothed, has peaks of 2.0 at 7.2 eV, 5.6 at 9.3 eV and 6.0 at 10.6 eV.", "The onsets share the error of HSE06's gap. In our tests on crystals other than halides to which it gave 4 to 6 eV, HSE06 missed 14 measured band gaps by 0.4 eV on average, nearly always too narrow, and 28 edges of absorption by as much, either way."]}, "run_times": {"this_property": ["HSE06 single point with band energies (10 atoms, 4×4×4 k-mesh, bands at 1 k-point): 40 s on 16 vCPUs (Intel Xeon).", "r²SCAN single point with independent-particle optics, 2 runs (10 atoms, 5×5×5 k-mesh): 5 s (1 k-point for the optics, 34 empty bands) and 81 s (47 empty bands) on 4 vCPUs (AMD EPYC).", "Together these used 16 vCPU-minutes."]}}